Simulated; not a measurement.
{"formula": "Cs2Te3", "space_group": "Cmc2_1", "property": "electronic permittivity and Born charges", "method": {"name": "HSE06 perturbation theory, with the ions held, on the structure from r²SCAN+rVV10", "program": "dft", "known_error": "In our tests of HSE06 on 19 crystals without moments, the electronic permittivity was typically 2% from the measured one, and at worst 35% too low."}, "notes": ["The indices and the reflectance, at normal incidence, hold well below the gap and above the vibrations, and the polarisability is by Clausius and Mossotti's relation. A single permittivity is a mean over directions, and the single index and the reflectance follow from the mean electronic permittivity. The principal indices are listed lowest first, and the birefringence is their spread.", "Tensors have x along a and y in the plane of a and b, and a Born tensor is that of the atom at its site's listed position, with a row for each direction of the field. An element's sites are numbered in the structure's order.", "The structure's stability wasn't tested in HSE06.", "The values leave out spin–orbit coupling.", "The remaining notes are on the crystal's structure and ground state.", "Without spin–orbit coupling, a narrow gap in r²SCAN+rVV10 of a compound of Sb, Te, Hg or Tl can be too wide as well as too narrow."], "caution": "Some of these results are doubtful; see the notes after them.", "values": {"electronic_permittivity": 6.55, "refractive_index": 2.56, "principal_refractive_indices": [1.982, 2.639, 2.96], "birefringence": 0.978, "reflectance_below_the_gap": 0.192, "electronic_polarisability_Å3_per_formula_unit": 34.6, "electronic_permittivity_tensor": [[8.76, 0, 0], [0, 3.93, 0], [0, 0, 6.96]], "born_charges_e": [{"site": "Cs1", "mean": 1.27, "tensor": [[1.31, 0, 0], [0, 1.39, 0.14], [0, 0.09, 1.12]]}, {"site": "Cs2", "mean": 1.21, "tensor": [[0.93, 0, 0], [0, 1.44, 0.1], [0, 0.08, 1.28]]}, {"site": "Te1", "mean": 0.83, "tensor": [[2.3, 0, 0], [0, -0.65, 0.74], [0, 1.56, 0.85]]}, {"site": "Te2", "mean": -1.66, "tensor": [[-2.27, -0.58, -0.97], [-0.13, -1.09, -0.12], [-0.65, -0.45, -1.62]]}]}, "structure": {"cell": {"a": 8.581, "b": 12.132, "c": 8.567}, "sites": [["Cs", "4a", 0, 0.0802, 0], ["Cs", "4a", 0, 0.4095, 0.2168], ["Te", "4a", 0, 0.2808, 0.6539], ["Te", "8b", 0.2495, 0.3326, 0.8516]], "relaxed_in": "r²SCAN+rVV10", "starting_structure": "a calculated one from the Materials Project"}, "ground_state": {"method": "r²SCAN+rVV10", "program": "dft", "energy_above_hull_meV_per_atom": 0, "magnetic_order": "none"}, "notes_on_the_results": {"notes": ["Where the gap without exact exchange is narrow or closed, as it is here, HSE06's electronic permittivity can be far off."]}, "run_times": {"this_property": ["HSE06 single point (10 atoms, 3×3×3 k-mesh): 27 s on 16 vCPUs (AMD EPYC).", "HSE06 DFPT permittivity and Born charges with their ground state (10 atoms, 3×3×3 k-mesh, further k-points of its own for the field's response): 11 min on 32 vCPUs (Intel Xeon).", "Together these used 6.0 vCPU-hours."]}}